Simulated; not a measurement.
{"what": "The passage of one Rh atom through monolayer h-BN with a six-atom hole (one ring).", "series": ["Metals through monolayer h-BN with a six-atom hole (one ring) (the metal changes)", "Rh through openings in monolayer h-BN (the opening changes)", "Rh through sheets with a six-atom hole (one ring) (the sheet changes)"], "method": "Plane-wave PAW DFT in our DFT code, with a smooth cutoff about 510 eV, Gaussian smearing of 0.01 eV, a dipole correction and a search for lower electronic states at each minimum and top. Structures, and every value that names no other method, are from r²SCAN+rVV10 on Γ alone, at its own lattice constant. The values of HSE06+rVV10, rev-vdW-DF2, RPBE are single points at those structures, and not their own minima or saddles. HSE06's rVV10 has our DFT code's own fitted damping. RPBE has no dispersion. The periodic cell is neutral, with one guest, and the sheet free-standing, with no substrate, metal film or field. Energies are static, with no zero-point or thermal terms, and with collinear spin and no spin–orbit coupling.", "search": "The learned potential PET-MAD-S 1.6 proposed the structures: it dropped the atom on up to ten spots of each face (or of one, where they're alike) and put it at 16 random places in the sheet, all within 3.5 Å of the defect's middle. The minima and tops given here were then relaxed in r²SCAN+rVV10, with every atom free and the cell fixed, the tops by a climbing elastic band. The atom was also dropped into the widest channel in r²SCAN+rVV10 itself. The path is the lowest over all those hops, which may be joined through copies by symmetry. Hops that looked far lower than the highest weren't climbed. No path was tried on which the atom stays behind in place of one of the sheet's, so a lower route may exist.", "lab_check": "The barriers are unchecked, as we found no measured one for a metal's passage through a known opening. Against related measurements, mostly on supported sheets or bulk crystals, r²SCAN+rVV10 missed two of our marks. Taking a top under the free atom's energy plus 0.3 eV as passable, it gave 4 of 5 reported outcomes (3 of them inferred with DFT's help), but not the only one that was blocked, Au at bilayer silica. For K on graphene it gave a binding 46% (0.46 eV) stronger, and a height just over 7% lower, than those on graphite, against marks of 25% and 7%. It met our marks on 6 bond lengths in graphene's holes (1.2% off on average; 4 are EXAFS fits of N-doped carbon powders) and on adatoms' sites and magnetism (5 of 6 right, but not Co's site).", "known_errors": "The search can miss a lower path or minimum. A second one, with other random starts and twice the effort, moved 5 of 58 random cases' barriers by over 0.1 eV: one down by 0.4 eV (53%), and four up by 8 to 14%. Another learned potential led DFT to a barrier over 0.1 eV lower in 2 of 27 (by 4 to 5%), and to such a deeper minimum in 1 of 28 (by 7% of its binding). Cells about twice as large moved 10 barriers by 0.05 eV on average (1.5% of their mean, but 45% of the smallest), and their binding energies by up to 7%, though the cases that depend most on the k-mesh weren't among them. In 4 cases VASP, on the same structures, differed by up to 0.02 eV in the barrier (at most 8%) and up to 0.13 eV in the binding energy (29% of that one).", "definitions": "A minimum counts if the guest has pulled none of the sheet's atoms from its place and lies within 4.3 Å of the defect's axis, or else only where no other was found. A landing is the lowest such one that an atom dropped from that side relaxed into, which can lie within the sheet, or at which the proposed paths stopped at over 0.5 Å from the middle on that side, if the way from there has the same top. A barrier is the path's top over that landing, so it leaves out the energy to get away again afterwards. The binding energy is the free atom's and the empty sheet's, less that of the deepest minimum that counts, which needn't lie on the path. A height is over the sheet's middle plane, as that lies about the atom. The solid metal is fcc Rh.", "empty_sheet": {"cell": "B33N33", "unstrained_lattice_constant_A": 2.499, "faces_are_alike": true, "widest_straight_channel_radius_to_the_nuclei_A": 2.84, "buckling_A": 0.01, "cell_moment_muB": {"r²SCAN+rVV10": 0.0, "HSE06+rVV10": 0.0, "rev-vdW-DF2": 0.0, "RPBE": 0.0}, "highest_filled_and_lowest_empty_level_from_the_upper_vacuum_eV": {"r²SCAN+rVV10": [-5.41, -2.42], "HSE06+rVV10": [-6.14, -2.23]}, "about": "This is the lowest form that was found from starts near the plain cut. One whose atoms have hopped to other sites could be lower.", "largest_move_as_the_opening_relaxed_A": 0.33}, "free_atom_moment_muB": {"r²SCAN+rVV10": 3.0, "HSE06+rVV10": 3.0, "rev-vdW-DF2": 3.0, "RPBE": 3.0}, "outcome": "From above the atom relaxes as far as it does from below, so no barrier was found on the way in. What holds it back is the depth of its minimum. In r²SCAN+rVV10 the opening holds the atom 5.2 eV more tightly than the perfect sheet does, so getting away costs more than passing.", "energies": {"barrier_from_above_eV": {"r²SCAN+rVV10": 0.0}, "binding_energy_eV": {"r²SCAN+rVV10": 6.23, "HSE06+rVV10": 5.99, "rev-vdW-DF2": 6.42, "RPBE": 5.73}, "deepest_minimum_over_the_solid_metal_eV": {"r²SCAN+rVV10": -0.44}, "deepest_minimum_over_an_adatom_on_the_perfect_sheet_eV": {"r²SCAN+rVV10": -5.23, "HSE06+rVV10": -5.04, "rev-vdW-DF2": -5.09, "RPBE": -5.13}}, "agreement": {"binding_energy": "The 4 functionals span 0.69 eV (11% of r²SCAN+rVV10's value), and agree on the sign."}, "landing_from_above": {"height_A": 0.01, "nearest_neighbours_A": {"B": [1.95]}, "guest_hirshfeld_moment_muB": 1.03, "guest_bader_charge_e": 0.18, "largest_move_of_a_sheet_atom_A": 0.28, "cell_moment_muB": {"r²SCAN+rVV10": 1.0, "HSE06+rVV10": 1.0, "rev-vdW-DF2": 1.0, "RPBE": 1.0}, "highest_filled_and_lowest_empty_level_from_the_upper_vacuum_eV": {"r²SCAN+rVV10": [-4.88, -3.52], "HSE06+rVV10": [-5.64, -2.88]}}, "structures": {"about": "Cartesian positions in Å, from r²SCAN+rVV10, of the guest and of 24 of the sheet's atoms about its way.", "cell": [[14.996, 0.0, 0.0], [-7.498, 12.987, 0.0], [0.0, 0.0, 14.0]], "empty": ["B -1.15 3.59 0.00", "N 0.00 2.84 0.00", "B 2.54 -2.80 0.00", "N 3.76 -3.61 0.00", "N 2.46 -1.42 0.00", "B 2.79 1.61 0.00", "N 3.77 0.70 0.00", "B 1.15 3.59 0.00", "N 2.49 2.91 0.01", "B 3.69 -0.80 0.00", "N 5.00 -1.45 0.00", "N -3.76 -3.61 0.00", "N -5.00 -1.45 0.00", "N -3.77 0.70 0.00", "B -1.27 -5.08 0.00", "B -2.54 -2.80 0.00", "N -1.28 -3.61 0.00", "B -3.69 -0.80 0.00", "N -2.46 -1.42 0.00", "B -2.79 1.61 0.00", "N -2.49 2.91 -0.01", "B 1.27 -5.08 0.00", "B 0.00 -3.22 0.00", "N 1.28 -3.61 0.00"], "landing_from_above": ["Rh 0.00 -0.99 0.01", "B -1.16 3.60 0.00", "N 0.00 2.84 0.00", "B 2.45 -2.85 0.00", "N 3.72 -3.60 0.00", "N 2.35 -1.43 0.01", "B 2.76 1.62 0.00", "N 3.73 0.69 0.01", "B 1.16 3.60 0.00", "N 2.48 2.92 0.00", "B 3.62 -0.80 0.01", "N 4.95 -1.45 0.01", "N -3.72 -3.60 0.00", "N -4.95 -1.45 0.01", "N -3.73 0.69 0.01", "B -1.25 -5.07 -0.01", "B -2.45 -2.85 0.00", "N -1.24 -3.65 -0.01", "B -3.62 -0.80 0.01", "N -2.35 -1.43 0.01", "B -2.76 1.62 0.00", "N -2.48 2.92 0.00", "B 1.25 -5.07 -0.01", "B 0.00 -2.94 -0.01", "N 1.24 -3.65 -0.01"]}, "run_times": ["relaxation with r²SCAN+rVV10 in our DFT code (2 atoms): 4 s on 8 vCPUs (AMD EPYC).", "starting structures, relaxed by the learned potential PET-MAD-S 1.6 (66 atoms): 75 s on 4 vCPUs (AMD EPYC).", "r²SCAN+rVV10 relaxations in our DFT code, with searches for lower electronic states, 22 runs (66 to 67 atoms): 25 to 307 s each on 16 vCPUs (AMD EPYC).", "a search for resting places and paths, by the learned potential PET-MAD-S 1.6 (67 atoms): 178 s on 8 vCPUs (AMD EPYC).", "single points in our DFT code, with searches for lower electronic states, by r²SCAN+rVV10, rev-vdW-DF2, RPBE, 3 runs (1 to 67 atoms): 45 to 274 s each on 16 vCPUs (AMD EPYC).", "HSE06+rVV10 single point in our DFT code, started from r²SCAN+rVV10's, with searches for lower electronic states, 3 runs (1 to 67 atoms): 14 to 22 s each on one H200.", "r²SCAN+rVV10 relaxation of the solid metal in our DFT code (1 atoms): 10 s on 8 vCPUs (AMD EPYC)."]}